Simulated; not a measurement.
{"formula": "MgRh6Al5", "space_group": "Immm", "property": "relaxed structure and formation energy", "method": {"name": "r²SCAN", "program": "dft", "known_error": "On alloys and other crystals with few anions or none in our tests, it missed measured formation enthalpies by 0.05 eV per atom and volumes by 1.5% on average. Its competing phases and elements may have used any of our builds. Put on one zero, their energies agreed within 0.13 meV per atom in nine of ten, but about one magnetic run in fifty ended in another state."}, "notes": ["A learned potential took the relaxation's first steps, and DFT finished it. No distortion of lower symmetry was looked for, except any that an order of spins or orbitals brings, so the crystal may be unstable against one.", "The hull is built from a list of measured and predicted phases of these elements, in the same method. Most of those were relaxed by a learned potential and then loosely by DFT, which in a few left the potential's cell as it was.", "In our tests the cohesive energies of 22 transition metals missed by 0.4 eV per atom on average, and a compound carries its elements' errors in proportion.", "The states at the Fermi level are averaged over about 0.1 eV.", "A label such as Rh1 counts that element's sites, in the structure's order.", "The formation energy is relative to hcp Mg, fcc Rh and fcc Al.", "Our list of phases has no other structure of this formula, so none was compared."], "values": {"formation_energy_eV_per_atom": -1.107, "energy_above_hull_meV_per_atom": 0, "cohesive_energy_eV_per_atom": 5.47, "band_gap_eV": 0.0, "states_at_fermi_level_per_eV_per_atom": 0.13, "unenhanced_sommerfeld_coefficient_mJ_per_K2_per_mol_of_atoms": 0.32, "density_g_per_cm3": 8.04, "volume_Å3_per_atom": 13.37, "magnetic_order": "none", "dimensions_of_bonding": 3, "is_polar": false, "nearest_neighbours_Å": {"Rh–Al": 2.57, "Mg–Rh": 2.62}, "neighbours": {"Mg": "8 Rh (4 at 2.62 and 4 at 2.63 Å) and 6 Al (4 at 2.97 and 2 at 2.99 Å)", "Rh1": "6 Al (4 at 2.57 and 2 at 2.59 Å), 2 Mg at 2.62 Å and 6 Rh (1 at 2.91, 4 at 3.01 and 1 at 3.08 Å)", "Rh2": "7 Al at 2.57 to 2.61 Å, 1 Mg at 2.63 Å and 6 Rh at 2.94 to 3.03 Å", "Al1": "8 Rh (4 at 2.57 and 4 at 2.61 Å), 2 Mg at 2.99 Å and 4 Al at 2.99 Å", "Al2": "8 Rh (4 at 2.57 and 4 at 2.58 Å) and 6 Al (4 at 2.99 and 2 at 3.00 Å)", "Al3": "8 Rh (2 at 2.57, 2 at 2.59 and 4 at 2.60 Å), 2 Mg at 2.97 Å and 4 Al (2 at 2.99 and 2 at 3.00 Å)"}, "lowest_mixture_of_other_formulas": [{"formula": "MgRh4Al3", "space_group": "P4/mmm", "share_of_atoms": 0.667, "formation_energy_eV_per_atom": -1.063, "structure_is_from": "Alexandria"}, {"formula": "RhAl", "space_group": "Pm-3m", "share_of_atoms": 0.333, "formation_energy_eV_per_atom": -1.167, "structure_is_from": "the Materials Project"}], "energy_above_that_mixture_meV_per_atom": -9}, "structure": {"cell": {"a": 4.228, "b": 5.984, "c": 12.679}, "sites": [["Mg", "2a", 0, 0, 0], ["Rh", "4h", 0, 0.2428, 0.5], ["Rh", "8l", 0, 0.2536, 0.1694], ["Al", "2d", 0.5, 0, 0.5], ["Al", "4i", 0, 0, 0.3329], ["Al", "4j", 0.5, 0, 0.1647]], "relaxed_in": "r²SCAN", "before_relaxation": {"source": "a calculated one from the Alexandria database", "space_group": "Immm", "cell": {"a": 4.261, "b": 6.025, "c": 12.814}, "sites": [["Mg", "2a", 0, 0, 0], ["Rh", "4h", 0, 0.2424, 0.5], ["Rh", "8l", 0, 0.2538, 0.1696], ["Al", "2d", 0.5, 0, 0.5], ["Al", "4i", 0, 0, 0.3329], ["Al", "4j", 0.5, 0, 0.1643]]}}, "notes_on_the_results": {"notes": ["The relaxed crystal is itself among the listed phases, one from Alexandria.", "No lower state came from starting with parallel spins."]}, "run_times": {"relaxation_and_ground_state": ["The learned potential PET-MAD, first guess at the structure, which DFT may not use (12 atoms): 12 s on 4 vCPUs (Intel Xeon).", "r²SCAN single point, 5 runs (12 atoms): from 9 s (192 k-points, light settings) to 24 s (540 k-points) on 4 vCPUs (AMD EPYC), summing to 71 s.", "r²SCAN relaxation (12 atoms, 243 k-points, 5 steps): 9 s on 16 vCPUs (AMD EPYC).", "r²SCAN single point with band energies (12 atoms, 243 k-points, bands at 235 k-points): 11 s on 16 vCPUs (AMD EPYC).", "Together these used 11 vCPU-minutes."]}}